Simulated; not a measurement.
{"formula": "C12H16Cl2CuN4O4", "space_group": "P2_1/c", "property": "magnetic ground state among collinear orders", "method": {"name": "r²SCAN+rVV10", "program": "dft", "known_error": "On insulators without a U in our tests, it told rightly whether a magnet has a net moment or is an antiferromagnet in 124 of 135, missed measured ordered moments by 0.4 μB on average, and gave an order to 9 of 22 that really have none. Its competing phases and elements may have used any of our builds. Put on one zero, their energies agreed within 0.13 meV per atom in nine of ten, but about one magnetic run in fifty ended in another state."}, "notes": ["The moments are spins alone, and a site's is that within a sphere whose radius is about 0.4 of its atom's shortest bond.", "A label such as N1 counts that element's sites, in the structure's order.", "r²SCAN binds monovalent Cu in oxides too weakly against divalent Cu and the metal, by about 0.1 eV for each Cu atom in our test against measurement. So it makes Cu₂O unstable against CuO and Cu, though the real one is stable.", "This is the lowest state found from seven collinear starts.", "Without a U, the gap in r²SCAN+rVV10 of a compound with moments on an open d shell can be several times too narrow."], "caution": "Some of these results are doubtful; see the notes after them.", "structure": {"cell": {"a": 6.162, "b": 9.989, "c": 13.409, "beta": 111.77}, "sites": [["N", "4e", 0.214, 0.1403, 0.0785], ["N", "4e", 0.2717, 0.635, 1.0002], ["H", "4e", 0.0045, 0.0105, 0.7814], ["H", "4e", 0.1166, 0.1459, 0.838], ["H", "4e", 0.1463, 0.0389, 0.6379], ["H", "4e", 0.2124, 0.5508, 0.9552], ["H", "4e", 0.2356, 0.7162, 0.2669], ["H", "4e", 0.4455, 0.6398, 0.0479], ["H", "4e", 0.4263, 0.5649, 0.7603], ["H", "4e", 0.4797, 0.5318, 0.3772], ["Cu", "2a", 0, 0, 0], ["C", "4e", 0.1092, 0.2421, 0.5802], ["C", "4e", 0.1439, 0.744, 0.9888], ["C", "4e", 0.2328, 0.1334, 0.6376], ["C", "4e", 0.4216, 0.7312, 0.3095], ["C", "4e", 0.4435, 0.127, 0.1304], ["C", "4e", 0.4713, 0.1479, 0.6945], ["O", "4e", 0.1044, 0.0503, 0.8494], ["O", "4e", 0.2292, 0.649, 0.5366], ["Cl", "4e", 0.1765, 0.1297, 0.3506]], "relaxed_in": "r²SCAN+rVV10", "starting_structure": "a measured one from the Crystallography Open Database"}, "values": {"magnetic_order": "ferromagnetic", "kind_of_order_is_decided_in_this_method": false, "net_moment_μB_per_formula_unit": 1.0, "magnetisation_T": 0.03, "site_moments_μB": {"N1": 0.05, "Cu": 0.69, "O2": 0.05}}, "ground_state": {"method": "r²SCAN+rVV10", "program": "dft", "energy_above_hull_meV_per_atom": 174}, "notes_on_the_results": {"notes": ["The lowest orders that were compared lie within 1 meV per magnetic atom of each other, so in this method the crystal would order only below about 10 K, if at all, unless other pairs of spins couple more strongly.", "Its volume ends 5% smaller than in the measured structure from which it began. The calculation leaves out thermal and zero-point expansion.", "The magnetic order is undecided, since the lowest states are too close to rank with confidence. One of them has opposed spins and no net moment, and the values are for another."]}}